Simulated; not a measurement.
{"formula": "Cr3C2", "space_group": "Pnma", "property": "relaxed structure and ground state", "method": {"name": "AM05", "program": "VASP 6.6.1", "in_general": "The crystal is relaxed with density functional theory in VASP, a plane-wave PAW code, using AM05, a GGA functional, with spin. DFT starts from a learned potential's guess (PET-MAD or PET-OMat) where that lies near the starting structure, and from the starting structure too where the guess goes far. A few collinear magnetic orders are tried wherever a moment survives, and the relaxation keeps the starting symmetry unless such an order lowers it. All this is at 0 K, for perfectly ordered crystals, without zero-point energy, spin–orbit coupling, a Hubbard U or long-range dispersion forces. VASP gives the energies, forces and stresses, and our own optimiser moves the atoms and the cell, with the stress corrected for the finite cutoff."}, "structure": {"cell": {"a": 5.413, "b": 2.757, "c": 11.341}, "sites": [["Cr", "4c", 0.0139, 0.25, 0.0972], ["Cr", "4c", 0.1856, 0.25, 0.7264], ["Cr", "4c", 0.3678, 0.25, 0.9319], ["C", "4c", 0.098, 0.25, 0.2979], ["C", "4c", 0.239, 0.25, 0.549]], "relaxed_in": "AM05", "starting_structure": "a measured one from the Crystallography Open Database", "before_relaxation": {"space_group": "Pnma", "cell": {"a": 5.533, "b": 2.829, "c": 11.472}, "sites": [["Cr", "4c", 0.0163, 0.25, 0.0983], ["Cr", "4c", 0.1808, 0.25, 0.7265], ["Cr", "4c", 0.3691, 0.25, 0.9313], ["C", "4c", 0.0993, 0.25, 0.2939], ["C", "4c", 0.2404, 0.25, 0.5469]]}}, "values": {"volume_Å3_per_atom": 8.46, "density_g_per_cm3": 7.07, "band_gap_eV": 0.0, "magnetic_order": "none"}, "measured": ["Measured at an unlisted temperature: a = 5.533 Å, b = 2.829 Å and c = 11.472 Å (Acta Chemica Scandinavica, 1969; COD 9009906). The relaxed volume is 5.8% smaller. In the measured cell, the relaxed fractional coordinates put every atom within 0.05 Å of its measured place."], "notes_on_the_results": {"notes": ["Relaxed Cr₃C₂: space group Pnma, 20 atoms in the primitive cell, 8.46 Å³ per atom, 7.07 g/cm³", "Neighbours: Cr1 has 5 C at 2.00 to 2.55 Å and 11 Cr at 2.51 to 2.76 Å. Cr2 has 5 C (2 at 1.98, 1 at 2.03 and 2 at 2.08 Å) and 10 Cr at 2.49 to 2.76 Å. Cr3 has 5 C (2 at 2.00, 1 at 2.02 and 2 at 2.06 Å) and 9 Cr at 2.49 to 2.76 Å. C1 has 8 Cr at 1.98 to 2.55 Å. C2 has 7 Cr at 2.00 to 2.23 Å.", "Elemental C couldn't be calculated in AM05, so there is no formation energy.", "Magnetism: no moments. No lower state came from starting with parallel or opposed spins.", "Band gap (AM05): none, so it is a metal. The density of states at the Fermi level, averaged over about 0.1 eV, is 0.74 per eV per atom."]}, "run_times": {"this_calculation": ["VASP, AM05 single point, 20 runs (20 atoms): from 76 s (30 k-points, spin-polarised, light settings) to 7.7 min (140 k-points, spin-polarised, light settings) on 32 vCPUs, summing to 75 min.", "The learned potential PET-OMat, finite-difference Hessian to precondition DFT's relaxation, 2 runs (20 atoms): 10 to 14 s each on 4 vCPUs (Intel Xeon).", "VASP, AM05 relaxation, 2 runs (20 atoms): 5.2 min (112 k-points, 5 steps) and 6.0 min (288 k-points, 3 steps) on 32 vCPUs.", "VASP, AM05 single point with band energies (20 atoms, 288 k-points, bands at 145 k-points): 6.1 min on 32 vCPUs (AMD EPYC).", "Together these used 49 vCPU-hours."]}}